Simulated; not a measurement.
{"formula": "Ca4Sb2S", "space_group": "I4/mmm", "property": "effective masses", "method": {"name": "r²SCAN+rVV10 without spin–orbit coupling or phonons, as the bare bands' conductivity masses, averaged over each edge's carriers at 300 K", "program": "The DFT code and BoltzTraP2 26.3.1", "known_error": "In our tests against HSE06 with spin–orbit coupling, r²SCAN's mean masses were 8% off for the electrons of 12 semiconductors and 13% off for the holes of nine, which were mostly too light."}, "notes": ["A carrier's mass is the harmonic mean over directions.", "The distance to the next band is the least at one k-point, among the states within 0.1 eV of the edge.", "Spin–orbit coupling on its heavy atoms can change the masses markedly.", "Coordinates of k are in the reciprocal axes of the conventional cell.", "The remaining notes are on the crystal's structure and ground state.", "Without spin–orbit coupling, a narrow gap in r²SCAN+rVV10 of a compound of Sb, Te, Hg or Tl can be too wide as well as too narrow.", "With spin–orbit coupling a gap in r²SCAN+rVV10 is usually too narrow, so it needn't be nearer the real one than the gap without."], "structure": {"cell": {"a": 5.121, "c": 16.317}, "sites": [["Ca", "4c", 0, 0.5, 0], ["Ca", "4e", 0, 0, 0.1755], ["Sb", "4e", 0, 0, 0.3651], ["S", "2a", 0, 0, 0]], "relaxed_in": "r²SCAN+rVV10", "starting_structure": "a calculated one from the Alexandria database"}, "values": {"electron_mass_mₑ": 0.36, "electron_masses_by_direction_mₑ": {"in the ab plane": 0.27, "along c": 1.1}, "electron_density_of_states_mass_mₑ": 0.41, "effective_density_of_conduction_states_at_300_K_per_cm3": 6.6e+18, "conduction_bottom_at": "zone-boundary point k = (0, 0, 1)", "distance_to_the_next_conduction_band_eV": 0.08, "hole_mass_mₑ": 0.43, "hole_masses_by_direction_mₑ": {"in the ab plane": 0.86, "along c": 0.22}, "hole_density_of_states_mass_mₑ": 0.52, "effective_density_of_valence_states_at_300_K_per_cm3": 9.4e+18, "valence_top_at": "Γ", "distance_to_the_next_valence_band_eV": 0.15}, "ground_state": {"method": "r²SCAN+rVV10", "program": "dft", "energy_above_hull_meV_per_atom": 96, "magnetic_order": "none"}, "notes_on_the_results": {"notes": ["The remaining notes are on the crystal's structure and ground state.", "Another structure of this formula, one from the Materials Project in space group I-42d, lies 28 meV per atom below the crystal."]}, "run_times": {"this_property": ["r²SCAN+rVV10 single point with band energies, 2 runs (7 atoms, 75 k-points): 8 s (bands at 30 k-points) and 18 s (bands at 74 k-points) on 4 vCPUs (AMD EPYC).", "r²SCAN+rVV10 single point with band energies, 4 runs (7 atoms, 75 k-points): from 6 s (bands at 105 k-points) to 12 s (bands at 320 k-points) on 16 vCPUs (AMD EPYC), summing to 33 s.", "BoltzTraP2, band interpolation and Boltzmann transport (7 atoms, 6 bands, 327 irreducible k-points): 11 s on 4 vCPUs (AMD EPYC).", "Together these used 11 vCPU-minutes."]}}